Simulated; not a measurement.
{"formula": "Ta2Ru5AlB2", "space_group": "P4/mbm", "property": "electric field gradients and quadrupole couplings", "method": {"name": "r²SCAN", "program": "dft", "known_error": "In our tests on 74 crystals, 83 quadrupole couplings of various elements lay typically 10% from the measured ones, and within 25% four times in five, though small ones can be far off."}, "notes": ["The gradients are for atoms at rest. Vzz is the tensor's principal value of largest size. A coupling is the size of eQVzz/h, for the isotope's tabulated quadrupole moment Q (Stone, IAEA, INDC(NDS)-0833, 2021). A site's number counts its element's sites in the structure's order.", "Spin–orbit coupling is left out, which can move the gradients at and beside Ta. In our tests it moved some heavy elements' by next to nothing, and Bi's in Bi₂Se₃ by over half."], "caution": "Some of these results are doubtful; see the notes after them.", "structure": {"cell": {"a": 9.215, "c": 2.99}, "sites": [["Ta", "4g", 0.1771, 0.6771, 0], ["Ru", "2c", 0, 0.5, 0.5], ["Ru", "8j", 0.0697, 0.2147, 0.5], ["Al", "2a", 0, 0, 0], ["B", "4g", 0.3751, 0.8751, 0]], "relaxed_in": "r²SCAN", "starting_structure": "a calculated one from the Alexandria database"}, "values": {"sites": {"Ta": {"Vzz_1e21_V_per_m2": 10.2, "asymmetry": 0.09, "isotope": "181Ta", "quadrupole_coupling_size_MHz": 781, "highest_NQR_line_MHz": 167}, "Ru1": {"Vzz_1e21_V_per_m2": 6.1, "asymmetry": 0.46, "isotope": "101Ru", "quadrupole_coupling_size_MHz": 67.9, "highest_NQR_line_MHz": 19.6}, "Ru2": {"Vzz_1e21_V_per_m2": -2.55, "asymmetry": 0.68, "isotope": "101Ru", "quadrupole_coupling_size_MHz": 28.4, "highest_NQR_line_MHz": 7.91}, "Al": {"Vzz_1e21_V_per_m2": 0.59, "asymmetry": 0.0, "Vzz_axis": "along c", "isotope": "27Al", "quadrupole_coupling_size_MHz": 2.1, "highest_NQR_line_MHz": 0.631}, "B": {"Vzz_1e21_V_per_m2": 0.19, "asymmetry": 0.53, "isotope": "11B", "quadrupole_coupling_size_MHz": 0.191, "highest_NQR_line_MHz": 0.1}}}, "ground_state": {"method": "r²SCAN", "program": "dft", "energy_above_hull_meV_per_atom": 0, "magnetic_order": "none"}, "notes_on_the_results": {"notes": ["By Löwdin's projections, Al's p orbital along the axis of Vzz holds 0.71 electrons, and the two across it 0.83 each on average. These counts move charge from anions to cations, so they compare only between sites with like neighbours, and to about 0.03 electron. In our tests an imbalance of under 0.2 electron followed the gradient poorly.", "At Ta, Ru1, Ru2 and B, a coarser mesh of k-points may change the gradient by up to a quarter, or by 0.04 × 10²¹ V/m² where it is small."]}, "run_times": {"this_property": ["r²SCAN single point with electric field gradients, 2 runs (20 atoms): 11 s (352 k-points) and 18 s (700 k-points) on 16 vCPUs (AMD EPYC).", "r²SCAN single point (20 atoms, 352 k-points): 16 s on 16 vCPUs (AMD EPYC).", "Together these used 12 vCPU-minutes."]}}